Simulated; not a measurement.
{"formula": "C2H10Ce2F10N2", "space_group": "C2/c", "property": "electric field gradients and quadrupole couplings", "method": {"name": "r²SCAN+rVV10", "program": "dft", "known_error": "In our tests on 74 crystals, 83 quadrupole couplings of various elements lay typically 10% from the measured ones, and within 25% four times in five, though small ones can be far off."}, "notes": ["The gradients are for atoms at rest. Vzz is the tensor's principal value of largest size. A coupling is the size of eQVzz/h, for the isotope's tabulated quadrupole moment Q (Stone, IAEA, INDC(NDS)-0833, 2021). A site's number counts its element's sites in the structure's order.", "Spin–orbit coupling is left out, which can move the gradients at and beside Ce. In our tests it moved some heavy elements' by next to nothing, and Bi's in Bi₂Se₃ by over half.", "Our tests had no ²H, and no ¹⁴N in a molecule. Where water or a CH₃, NH₃ or NH₄ group turns, a measured coupling is an average, and can be far smaller.", "The remaining notes are on the crystal's structure and ground state.", "The gap in r²SCAN+rVV10 is typically 20 to 30% too narrow, by our tests."], "caution": "Some of these results are doubtful; see the notes after them.", "structure": {"cell": {"a": 15.71, "b": 7.046, "c": 8.674, "beta": 90.84}, "sites": [["N", "8f", 0.0449, 0.2456, 0.4878], ["H", "8f", -0.001, 0.3086, 0.4173], ["H", "8f", 0.0437, 0.1109, 0.8726], ["H", "8f", 0.0626, 0.0159, 0.6363], ["H", "8f", 0.0632, 0.3439, 0.5695], ["H", "8f", 0.0978, 0.2152, 0.4234], ["Ce", "8f", 0.2202, 0.4076, 0.1707], ["C", "8f", 0.012, 0.0715, 0.5615], ["F", "8f", 0.0805, 0.4279, 0.1709], ["F", "8f", 0.1692, 0.1138, 0.2924], ["F", "8f", 0.1752, 0.1798, 0.9997], ["F", "8f", 0.1795, 0.2729, 0.7068], ["F", "8f", 0.1975, 0.4515, 0.4299]], "relaxed_in": "r²SCAN+rVV10", "starting_structure": "a measured one from the Crystallography Open Database"}, "values": {"sites": {"N": {"Vzz_1e21_V_per_m2": 2.46, "asymmetry": 0.19, "Vzz_axis": "towards a neighbouring C", "isotope": "14N", "quadrupole_coupling_size_MHz": 1.22, "highest_NQR_line_MHz": 0.97}, "H1": {"Vzz_1e21_V_per_m2": 2.51, "asymmetry": 0.04, "isotope": "2H", "quadrupole_coupling_size_MHz": 0.174, "highest_NQR_line_MHz": 0.132}, "H2": {"Vzz_1e21_V_per_m2": 2.64, "asymmetry": 0.07, "isotope": "2H", "quadrupole_coupling_size_MHz": 0.182, "highest_NQR_line_MHz": 0.14}, "H3": {"Vzz_1e21_V_per_m2": 2.58, "asymmetry": 0.07, "isotope": "2H", "quadrupole_coupling_size_MHz": 0.178, "highest_NQR_line_MHz": 0.137}, "H4": {"Vzz_1e21_V_per_m2": 2.85, "asymmetry": 0.04, "isotope": "2H", "quadrupole_coupling_size_MHz": 0.197, "highest_NQR_line_MHz": 0.15}, "H5": {"Vzz_1e21_V_per_m2": 2.74, "asymmetry": 0.04, "isotope": "2H", "quadrupole_coupling_size_MHz": 0.189, "highest_NQR_line_MHz": 0.144}, "Ce": {"Vzz_1e21_V_per_m2": -9.1, "asymmetry": 0.98}, "C": {"Vzz_1e21_V_per_m2": 3.63, "asymmetry": 0.37}, "F1": {"Vzz_1e21_V_per_m2": 3.33, "asymmetry": 0.59}, "F2": {"Vzz_1e21_V_per_m2": -3.78, "asymmetry": 0.69}, "F3": {"Vzz_1e21_V_per_m2": -4.58, "asymmetry": 0.84}, "F4": {"Vzz_1e21_V_per_m2": -4.62, "asymmetry": 0.8}, "F5": {"Vzz_1e21_V_per_m2": 6.52, "asymmetry": 0.27}}}, "ground_state": {"method": "r²SCAN+rVV10", "program": "dft", "energy_above_hull_meV_per_atom": 97, "magnetic_order": "none"}, "notes_on_the_results": {"notes": ["By Löwdin's projections, N's p orbital along the axis of Vzz holds 1.26 electrons, and the two across it 1.42 each on average. These counts move charge from anions to cations, so they compare only between sites with like neighbours, and to about 0.03 electron. In our tests an imbalance of under 0.2 electron followed the gradient poorly.", "Where the asymmetry is near 1, Vzz's sign and axis say little."]}, "run_times": {"this_property": ["r²SCAN+rVV10 single point with electric field gradients (52 atoms, 100 k-points): 39 s on 16 vCPUs (AMD EPYC).", "r²SCAN+rVV10 single point (52 atoms, 100 k-points): 47 s on 16 vCPUs (AMD EPYC).", "Together these used 23 vCPU-minutes."]}}